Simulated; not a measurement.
{"formula": "Eu3B2S6", "space_group": "C2/c", "property": "relaxed structure and formation energy", "method": {"name": "r²SCAN", "program": "dft", "known_error": "On compounds other than oxides and halides in our tests, it missed measured formation enthalpies by 0.06 eV per atom and volumes by 1.6% on average. Its competing phases and elements may have used any of our builds. Put on one zero, their energies agreed within 0.13 meV per atom in nine of ten, but about one magnetic run in fifty ended in another state."}, "notes": ["A learned potential took the relaxation's first steps, and DFT finished it. No distortion of lower symmetry was looked for, except any that an order of spins or orbitals brings, so the crystal may be unstable against one.", "The hull is built from a list of measured and predicted phases of these elements, in the same method. Most of those were relaxed by a learned potential and then loosely by DFT, which in a few left the potential's cell as it was.", "A label such as Eu1 counts that element's sites, in the structure's order.", "Our list of phases has no other structure of this formula, so none was compared.", "r²SCAN can make the volume of a compound of divalent Eu 5% too small.", "r²SCAN can choose the wrong magnetic order, or give one to a crystal that really has none."], "structure": {"cell": {"a": 10.01, "b": 6.553, "c": 15.227, "beta": 102.5}, "sites": [["Eu", "4e", 0, 0.018, 0.25], ["Eu", "8f", 0.1628, 0.488, 0.5868], ["B", "8f", 0.138, 0.3947, 0.8653], ["S", "8f", 0.0724, 0.1975, 0.9309], ["S", "8f", 0.11, 0.34, 0.3932], ["S", "8f", 0.2227, 0.3037, 0.7787]], "relaxed_in": "r²SCAN", "before_relaxation": {"source": "a guess, made by putting other elements into another crystal's structure, and relaxing or resizing it with learned potentials", "space_group": "C2/c", "cell": {"a": 10.073, "b": 6.542, "c": 15.272, "beta": 102.25}, "sites": [["Eu", "4e", 0, 0.0082, 0.25], ["Eu", "8f", 0.1632, 0.4931, 0.5859], ["B", "8f", 0.1378, 0.4015, 0.8653], ["S", "8f", 0.0718, 0.2034, 0.9301], ["S", "8f", 0.1093, 0.3335, 0.3932], ["S", "8f", 0.2242, 0.3115, 0.7797]]}}, "values": {"formation_energy_eV_per_atom": -1.584, "energy_above_hull_meV_per_atom": 0, "cohesive_energy_eV_per_atom": 4.92, "band_gap_eV": 0.1, "gap_is_direct": false, "least_direct_gap_eV": 0.12, "density_g_per_cm3": 4.56, "volume_Å3_per_atom": 22.16, "magnetic_order": "ferromagnetic", "kind_of_order_is_decided_in_this_method": true, "net_moment_μB_per_formula_unit": 21.0, "dimensions_of_bonding": 3, "is_polar": false, "nearest_neighbours_Å": {"B–S": 1.82, "Eu–S": 2.96}, "neighbours": {"Eu1": "8 S at 3.03 to 3.13 Å and 2 Eu at 3.73 Å", "Eu2": "8 S at 2.96 to 3.13 Å and 2 Eu at 3.73 Å", "B": "3 S (1 at 1.82, 1 at 1.83 and 1 at 1.84 Å)", "S1": "1 B at 1.84 Å and 4 Eu at 2.99 to 3.13 Å", "S2": "1 B at 1.83 Å and 4 Eu at 3.03 to 3.10 Å", "S3": "1 B at 1.82 Å and 4 Eu at 2.96 to 3.13 Å"}, "shortest_distances_of_other_pairs_Å": {"Eu–B": 3.3}, "lowest_mixture_of_other_formulas": [{"formula": "EuB2S4", "space_group": "P2_1/c", "share_of_atoms": 0.636, "formation_energy_eV_per_atom": -1.075, "structure_is_from": "the Materials Project"}, {"formula": "EuS", "space_group": "Fm-3m", "share_of_atoms": 0.364, "formation_energy_eV_per_atom": -2.456, "structure_is_from": "the Materials Project"}], "energy_above_that_mixture_meV_per_atom": -7}, "notes_on_the_results": {"notes": ["Through its 8 S, Eu1 shares faces with 2 Eu, edges with 4 Eu and 2 B, and corners with 8 Eu and 4 B. Through its 8 S, Eu2 shares faces with 2 Eu, edges with 4 Eu and 3 B, and corners with 8 Eu and 2 B. Through its 3 S, B shares edges with 4 Eu, and corners with 4 Eu.", "The formation energy is relative to distorted bcc Eu (antiferromagnetic in r²SCAN), α-rhombohedral B and orthorhombic S₈.", "The relaxed crystal is itself among the listed phases, one built by analogy with a form of Sr₃B₂S₆.", "The band gap is indirect, from a point near k = (0.43, 0, −0.52) to Γ. Both edges of the gap belong to the majority spin. The least direct gap within one spin lies at Γ. r²SCAN puts europium's filled 4f states too high, so the real gap may be much wider than r²SCAN's. Here k is in the reciprocal axes of the conventional cell."]}, "run_times": {"relaxation_and_ground_state": ["The learned potential PET-OMat, first guess at the structure, which DFT may not use (22 atoms): 10 s on 4 vCPUs (Intel Xeon).", "r²SCAN single point, 27 runs (spin-polarised): from 7 s (22 atoms, 36 k-points, light settings) to 1.8 min (44 atoms, 50 k-points) on 16 vCPUs, summing to 12 min.", "r²SCAN relaxation (22 atoms, 100 k-points, spin-polarised, 5 steps): 87 s on 16 vCPUs (Intel Xeon).", "r²SCAN single point with band energies, 2 runs (22 atoms, 100 k-points, spin-polarised): 43 s (bands at 31 k-points) and 1.8 min (bands at 105 k-points) on 16 vCPUs (Intel Xeon).", "Together these used 4.2 vCPU-hours."]}}